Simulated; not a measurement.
{"formula": "SrNi3Pd4O12", "space_group": "Im-3", "property": "relaxed structure and formation energy", "method": {"name": "r²SCAN+U (U = 2.4 eV on Ni)", "program": "dft", "known_error": "On oxides and halides with a U in our tests, it missed measured formation enthalpies by 0.03 eV per atom and volumes by 1% on average. Its competing phases and elements may have used any of our builds. Put on one zero, their energies agreed within 0.13 meV per atom in nine of ten, but about one magnetic run in fifty ended in another state."}, "notes": ["A learned potential took the relaxation's first steps, and DFT finished it. No distortion of lower symmetry was looked for, except any that an order of spins or orbitals brings, so the crystal may be unstable against one.", "The hull is built from a list of measured and predicted phases of these elements, in the same method. Most of those were relaxed by a learned potential and then loosely by DFT, which in a few left the potential's cell as it was.", "The energies of the metals with a U, and of O₂, F₂ and Cl₂, each have a shift that is fitted to measured formation enthalpies.", "The states at the Fermi level are averaged over about 0.1 eV.", "Our list of phases has no other structure of this formula, so none was compared.", "r²SCAN+U can choose the wrong magnetic order, or give one to a crystal that really has none."], "caution": "Some of these results are doubtful; see the notes after them.", "values": {"formation_energy_eV_per_atom": -0.985, "energy_above_hull_meV_per_atom": 96, "band_gap_eV": 0.0, "states_at_fermi_level_per_eV_per_atom": 0.29, "unenhanced_sommerfeld_coefficient_mJ_per_K2_per_mol_of_atoms": 0.68, "density_g_per_cm3": 6.88, "volume_Å3_per_atom": 10.63, "magnetic_order": "ferromagnetic", "kind_of_order_is_decided_in_this_method": false, "net_moment_μB_per_formula_unit": 5.88, "dimensions_of_bonding": 3, "is_polar": false, "nearest_neighbours_Å": {"Ni–O": 1.95, "Pd–O": 2.01, "Sr–O": 2.7}, "neighbours": {"Sr": "12 O at 2.70 Å [SrO₁₂ icosahedron]", "Ni": "4 O at 1.95 Å [NiO₄ square]", "Pd": "6 O at 2.01 Å [PdO₆ octahedron]", "O": "1 Ni at 1.95 Å, 2 Pd at 2.01 Å and 1 Sr at 2.70 Å"}, "shortest_distances_of_other_pairs_Å": {"Sr–Pd": 3.26, "Ni–Pd": 3.26, "Sr–Ni": 3.76, "Ni–Ni": 3.76, "Pd–Pd": 3.76}, "lowest_mixture_of_other_formulas": [{"formula": "NiPdO3", "space_group": "R-3", "share_of_atoms": 0.625, "formation_energy_eV_per_atom": -0.86, "structure_is_by_analogy": true}, {"formula": "Sr2Pd3O8", "space_group": "C2/m", "share_of_atoms": 0.325, "formation_energy_eV_per_atom": -1.48, "structure_is_from": "Alexandria"}, {"formula": "NiO", "space_group": "Fm-3m", "share_of_atoms": 0.05, "formation_energy_eV_per_atom": -1.234, "structure_is_from": "the Materials Project"}], "energy_above_that_mixture_meV_per_atom": 96}, "structure": {"cell": {"a": 7.52}, "sites": [["Sr", "2a", 0, 0, 0], ["Ni", "6b", 0, 0.5, 0.5], ["Pd", "8c", 0.25, 0.25, 0.25], ["O", "24g", 0, 0.1783, 0.3123]], "relaxed_in": "r²SCAN+U (U = 2.4 eV on Ni)", "before_relaxation": {"source": "a calculated one from the Open Quantum Materials Database", "space_group": "Im-3", "cell": {"a": 7.545}, "sites": [["Sr", "2a", 0, 0, 0], ["Ni", "6b", 0, 0.5, 0.5], ["Pd", "8c", 0.25, 0.25, 0.25], ["O", "24g", 0, 0.1774, 0.3125]]}}, "notes_on_the_results": {"notes": ["Through its 12 O, Sr shares faces with 8 Pd, and edges with 6 Ni. Through its 4 O, Ni shares edges with 2 Sr, and corners with 8 Pd. Through its 6 O, Pd shares faces with 2 Sr, and corners with 6 Ni and 6 Pd (Pd–O–Pd 138°).", "The formation energy is relative to fcc Sr (ferromagnetic in r²SCAN, unlike the real metal; the moments lower that metal by about 8 meV per Sr atom), Ni's fitted energy, fcc Pd (ferromagnetic in r²SCAN, unlike the real metal; the moments lower that metal by about 10 meV per Pd atom) and O₂'s fitted energy.", "The magnetic order is undecided, since the lowest states are too close to rank with confidence.", "Occupations of the d shells' natural orbitals, out of 1 for each spin, with U = 2.4 eV on Ni: Ni, majority 1.00, 0.99 × 3, 0.94 and minority 0.99 × 3, 0.23, 0.08.", "The electrons with a U may settle in several states, and this is the lowest that a search found in this cell.", "The crystal comes out as a metal with its U, which suits insulators: a U favours moments, and an order of charges or orbitals that would open a gap can be missed."]}, "run_times": {"relaxation_and_ground_state": ["The learned potential PET-OMat, first guess at the structure, which DFT may not use (20 atoms): 8 s on 4 vCPUs (Intel Xeon).", "r²SCAN+U single point, 13 runs (20 atoms): from 7 s (3×3×3 k-mesh, spin-polarised, light settings) to 31 s (4×4×4 k-mesh, spin-polarised) on 4 vCPUs (AMD EPYC), summing to 3.5 min.", "r²SCAN+U single point, 11 runs (spin-polarised): from 8 s (20 atoms, 5×5×5 k-mesh, light settings) to 91 s (40 atoms, 256 k-points) on 16 vCPUs (AMD EPYC), summing to 5.4 min.", "r²SCAN+U search for the lowest filling of the orbitals, 2 runs (20 atoms, 3×3×3 k-mesh, spin-polarised, light settings): 12 to 82 s each on 4 vCPUs (AMD EPYC).", "r²SCAN+U relaxation, 2 runs (20 atoms, 6×6×6 k-mesh): 9 s (6 steps) and 17 s (spin-polarised, 5 steps) on 16 vCPUs (AMD EPYC).", "r²SCAN+U single point with band energies, 2 runs (20 atoms, 8×8×8 k-mesh, spin-polarised): 13 s (bands at 2 k-points) and 23 s (bands at 64 k-points) on 16 vCPUs (AMD EPYC).", "Together these used 2.1 vCPU-hours."]}}